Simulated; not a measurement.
{"formula": "CoSb3", "space_group": "Im-3", "property": "the electronic and static permittivities, Born charges and optical vibrations at Γ", "method": {"name": "the dielectric response, starting from the crystal as relaxed in HSE06", "program": "our DFT code", "as_run": ["Our DFT code calculated the response to a field and the vibrations at Γ by perturbation theory in HSE06, for the relaxed crystal. The force constants come from a coarser k-mesh than usual, and are corrected by the change that r²SCAN shows between the two."], "in_general": "Perturbation theory gives the electronic permittivity and, except in most magnets, the Born charges. Where it can't take the ground state's functional, another stands in. Harmonic vibrations give the ions' part. Against measurements, r²SCAN's electronic permittivity was typically 5% off (HSE06's 2%), at worst 31% high or 66% low, and the top frequency 3%. Across 120 crystals, r²SCAN's static permittivity was typically 4% off below 20, and 21% above. Our DFT code gives the electrons' response and force constants. A repeat uses VASP. Our own scripts take slopes where runs give only forces or Berry phases, impose symmetry and sum rules, find the modes, and apply Gonze and Lee's formulas."}, "notes": ["Our DFT code calculated the response to a field and the vibrations at Γ by perturbation theory in HSE06, for the relaxed crystal. The force constants come from a coarser k-mesh than usual, and are corrected by the change that r²SCAN shows between the two."], "caution": "Some of these results are doubtful; see the notes after them.", "values": {"electronic_permittivity": null, "static_permittivity": null, "refractive_index": null, "birefringence": null, "lowest_optical_vibration_at_Γ_in_cm⁻¹": null, "highest_vibration_at_Γ_without_the_longitudinal_shift_in_cm⁻¹": null, "highest_vibration_at_Γ_with_the_longitudinal_shift_in_cm⁻¹": null}, "structure": {"cell": {"a": 9.006}, "sites": [["Co", "8c", 0.25, 0.25, 0.25], ["Sb", "24g", 0, 0.158, 0.3351]], "relaxed_in": "HSE06", "starting_structure": "a measured one from the Crystallography Open Database"}, "notes_on_the_results": {"notes": ["This tool's values are printed only as calculated, and are too unsure to count as results. The response to a field didn't converge with the k-points of our usual mesh, and no finer one was run. Our DFT code puts the error of ε∞ at 2.3.", "Electronic permittivity ε∞, with the ions held: 22.09. Well below the gap and above the vibrations, the mean gives a refractive index of 4.700.", "Born charges in e, as means over directions: Co −5.21 (principal values −5.59, −5.59 and −4.44), Sb +1.74 (principal values +1.22, +1.43 and +2.56).", "Static permittivity, with the ions free and the cell held: 27.6. Of the 5.52 that the ions add to the mean, 1.83 comes from the vibration at 255 cm⁻¹ (kinetic energy 87% Co and 13% Sb), 1.58 from that at 124 cm⁻¹ (90% Sb) and 1.32 from that at 283 cm⁻¹ (84% Co and 16% Sb). The polar vibrations' mean frequency, weighted by what each adds and taken over inverse squares, is 184 cm⁻¹.", "Optical vibrations at Γ, without the longitudinal shift, run from 85 to 283 cm⁻¹, and number 45. The lowest one's kinetic energy is 98% Sb, and the highest one's 84% Co and 16% Sb. With the field that a long polar wave brings, the highest frequency in any direction is 296 cm⁻¹."], "on_the_method": {"caveats": ["This tool's values are printed only as calculated, and are too unsure to count as results."]}}, "run_times": {"this_calculation": ["Our DFT code, HSE06 DFPT Γ-point phonons with their ground state (16 atoms, 3×3×3 k-mesh): 15 min on 32 vCPUs (Intel Xeon).", "Our DFT code, r²SCAN DFPT Γ-point phonons with their ground state, 2 runs (16 atoms): 3.4 min (3×3×3 k-mesh) and 8.7 min (5×5×5 k-mesh) on 16 vCPUs.", "Our DFT code, HSE06 single point (16 atoms, 3×3×3 k-mesh): 65 s on 16 vCPUs (Intel Xeon).", "Our DFT code, HSE06 DFPT permittivity and Born charges with their ground state (16 atoms, 3×3×3 k-mesh, 8×8×8 k-mesh for the field's response in a reduced basis, 2×2×2 k-mesh for the exact exchange in that response): 27 min on 32 vCPUs (Intel Xeon).", "Together these used 26 vCPU-hours."]}}